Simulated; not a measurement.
{"formula": "Cs2Cu2HgCl6", "space_group": "C2/m", "property": "electric field gradients and quadrupole couplings", "method": {"name": "r²SCAN+rVV10", "program": "dft", "known_error": "These runs use's own PAW data, which differ from the ground state's."}, "notes": ["The gradients are for atoms at rest. Vzz is the tensor's principal value of largest size. A coupling is the size of eQVzz/h, for the isotope's tabulated quadrupole moment Q (Stone, IAEA, INDC(NDS)-0833, 2021). A site's number counts its element's sites in the structure's order.", "Spin–orbit coupling is left out, which can move the gradients at and beside Hg. In our tests it moved some heavy elements' by next to nothing, and Bi's in Bi₂Se₃ by over half.", "We haven't compared a gradient at Hg with measurement, so the known error doesn't cover it.", "The remaining notes are on the crystal's structure and ground state.", "r²SCAN binds monovalent Cu in halides too weakly against divalent Cu and the metal, by 0.3 to 0.5 eV for each Cu atom in our tests against measurement. So it makes the real CuCl, CuBr and CuI unstable, and halides with less Cu too stable.", "r²SCAN+rVV10 puts Cu's and Ag's filled d levels too high, so such a compound's gap is typically 1 to 2 eV too narrow, and can close."], "structure": {"cell": {"a": 12.932, "b": 7.378, "c": 7.439, "beta": 121.05}, "sites": [["Cs", "4i", 0.237, 0, 0.7208], ["Cu", "4i", 0.4365, 0, 0.2978], ["Hg", "2a", 0, 0, 0], ["Cl", "4i", 0.2472, 0, 0.2232], ["Cl", "8j", 0.0217, 0.2463, 0.2785]], "relaxed_in": "r²SCAN+rVV10", "starting_structure": "a calculated one from the Alexandria database"}, "values": {"sites": {"Cs": {"Vzz_1e21_V_per_m2": 1.69, "asymmetry": 0.25, "isotope": "133Cs", "quadrupole_coupling_size_MHz": 0.141, "highest_NQR_line_MHz": 0.03}, "Cu": {"Vzz_1e21_V_per_m2": 10.9, "asymmetry": 0.04, "isotope": "63Cu", "quadrupole_coupling_size_MHz": 58.2, "highest_NQR_line_MHz": 29.1}, "Hg": {"Vzz_1e21_V_per_m2": 8.05, "asymmetry": 0.13, "Vzz_axis": "towards a neighbouring Cl", "isotope": "201Hg", "quadrupole_coupling_size_MHz": 75.3, "highest_NQR_line_MHz": 37.8}, "Cl1": {"Vzz_1e21_V_per_m2": 12.9, "asymmetry": 0.15, "isotope": "35Cl", "quadrupole_coupling_size_MHz": 25.5, "highest_NQR_line_MHz": 12.8}, "Cl2": {"Vzz_1e21_V_per_m2": 12.9, "asymmetry": 0.36, "isotope": "35Cl", "quadrupole_coupling_size_MHz": 25.5, "highest_NQR_line_MHz": 13.0}}}, "ground_state": {"method": "r²SCAN+rVV10", "program": "dft", "energy_above_hull_meV_per_atom": 32, "magnetic_order": "none"}, "run_times": {"this_property": ["r²SCAN+rVV10 single point with electric field gradients (11 atoms, 5×5×5 k-mesh): 22 s on 4 vCPUs (Intel Xeon)."]}}